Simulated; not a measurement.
{"formula": "TlMnBr4", "space_group": "P-1", "property": "relaxed structure and formation energy", "method": {"name": "r²SCAN+U+rVV10 (U = 1.7 eV on Mn)", "program": "our DFT code", "known_error": "On oxides and halides with a U in our tests, it missed measured formation enthalpies by 0.03 eV per atom and volumes by 2% on average. Its competing phases and elements may have used any of our builds. Put on one zero, their energies agreed within 0.13 meV per atom in nine of ten, but about one magnetic run in fifty ended in another state."}, "notes": ["A learned potential took the relaxation's first steps, and DFT finished it. No distortion of lower symmetry was looked for, except any that an order of spins or orbitals brings, so the crystal may be unstable against one.", "The values with spin–orbit coupling rest on a further run, with no atom moved and the spins started along c. All the others leave it out. In our tests on six compounds, our DFT code and VASP differed by 0.01 eV per atom on average in the coupling's effect on the formation energy.", "The hull is built from a list of measured and predicted phases of these elements, in the same method. Most of those were relaxed by a learned potential and then loosely by DFT, which in a few left the potential's cell as it was.", "The energies of the metals with a U, and of O₂, F₂ and Cl₂, each have a shift that is fitted to measured formation enthalpies.", "A label such as Br1 counts that element's sites, in the structure's order.", "The formation energy is relative to hcp Tl, Mn's fitted energy and solid Br₂.", "Its gap is called direct or indirect in the zone of the magnetic cell, which is twice as large as the crystal's primitive cell and folds its bands.", "In our tests on five chlorides and bromides, the gap in r²SCAN with a U was up to 1.5 eV too narrow.", "r²SCAN+U+rVV10 can choose the wrong magnetic order, or give one to a crystal that really has none."], "caution": "Some of these results are doubtful; see the notes after them.", "values": {"formation_energy_eV_per_atom": -0.871, "energy_above_hull_meV_per_atom": 120, "band_gap_eV": 0.29, "gap_is_direct": false, "least_direct_gap_eV": 0.44, "density_g_per_cm3": 5.28, "volume_Å3_per_atom": 30.36, "magnetic_order": "antiferromagnetic", "kind_of_order_is_decided_in_this_method": true, "net_moment_μB_per_formula_unit": 0.0, "formation_energy_with_spin_orbit_eV_per_atom": -0.84, "band_gap_with_spin_orbit_eV": 0.23, "dimensions_of_bonding": 2, "is_polar": false, "nearest_neighbours_Å": {"Mn–Br": 2.48, "Tl–Br": 3.26}, "neighbours": {"Tl": "6 Br (2 at 3.26, 2 at 3.34 and 2 at 3.38 Å)", "Mn": "6 Br (4 at 2.48 and 2 at 2.86 Å) [MnBr₆ octahedron, uneven bonds, angles 85 to 95°]", "Br1": "2 Mn at 2.48 and 2.86 Å (95° apart) and 1 Tl at 3.26 Å", "Br2": "1 Mn at 2.48 Å and 2 Tl at 3.34 and 3.38 Å"}, "shortest_distances_of_other_pairs_Å": {"Tl–Tl": 3.96, "Mn–Mn": 3.96}, "lowest_mixture_of_other_formulas": [{"formula": "TlMnBr3", "space_group": "Pnma", "share_of_atoms": 0.417, "formation_energy_eV_per_atom": -1.159, "structure_is_by_analogy": true}, {"formula": "TlBr3", "space_group": "C2/m", "share_of_atoms": 0.333, "formation_energy_eV_per_atom": -0.577, "structure_is_by_analogy": true}, {"formula": "MnBr2", "space_group": "P-3m1", "share_of_atoms": 0.25, "formation_energy_eV_per_atom": -1.259, "structure_is_from": "the Materials Project"}], "energy_above_that_mixture_meV_per_atom": 120}, "structure": {"cell": {"a": 3.959, "b": 6.2, "c": 8.161, "alpha": 110.97, "beta": 90.32, "gamma": 102.14}, "sites": [["Tl", "1a", 0, 0, 0], ["Mn", "1f", 0.5, 0, 0.5], ["Br", "2i", 0.1449, 0.2437, 0.4269], ["Br", "2i", 0.3988, 0.7151, 0.1904]], "relaxed_in": "r²SCAN+U+rVV10 (U = 1.7 eV on Mn)", "before_relaxation": {"source": "a calculated one from the Alexandria database", "space_group": "P-1", "cell": {"a": 4.097, "b": 6.957, "c": 8.119, "alpha": 112.42, "beta": 90.22, "gamma": 98.26}, "sites": [["Tl", "1a", 0, 0, 0], ["Mn", "1f", 0.5, 0, 0.5], ["Br", "2i", 0.1511, 0.2298, 0.4409], ["Br", "2i", 0.4383, 0.7607, 0.1869]]}}, "notes_on_the_results": {"notes": ["Through its 6 Br, Tl shares edges with 2 Tl and 4 Mn. Through its 6 Br, Mn shares edges with 4 Tl and 2 Mn.", "The strongest bonds, judged by their lengths, form layers, and the shortest contact between those is Br–Br at 3.42 Å.", "Another structure of this formula, one built by analogy with a form of TlFeBr₄, in space group Pnna, lies 5 meV per atom above the crystal, which counts as a tie, and its volume is about 2% larger.", "Occupations of the d shells' natural orbitals, out of 1 for each spin, with U = 1.7 eV on Mn: Mn, majority 1.00 × 3, 0.99, 0.73 and minority 0.23, 0.12, 0.06, 0.05, 0.04.", "The electrons with a U may settle in several states, and this is the lowest that a search found in this cell.", "Spin–orbit coupling changes the gap by at most a third, and on average narrows the direct gaps by under a third of the least one, so the bands are taken not to be inverted by it."]}, "run_times": {"relaxation_and_ground_state": ["The learned potential PET-OMat, first guess at the structure, which DFT may not use (6 atoms): 10 s on 4 vCPUs (AMD EPYC).", "Our DFT code, r²SCAN+U+rVV10 single point, 4 runs (spin-polarised): from 7 s (12 atoms, 18 k-points, light settings) to 18 s (6 atoms, 54 k-points) on 4 vCPUs, summing to 47 s.", "Our DFT code, r²SCAN+U+rVV10 single point, 27 runs (spin-polarised): from 5 s (6 atoms, 160 k-points, light settings) to 27 s (24 atoms, 40 k-points, light settings) on 16 vCPUs, summing to 4.9 min.", "Our DFT code, r²SCAN+U+rVV10 search for the lowest filling of the orbitals, 2 runs (12 k-points, spin-polarised, light settings): 19 s (6 atoms) and 19 s (12 atoms) on 4 vCPUs (Intel Xeon).", "Our DFT code, r²SCAN+U+rVV10 relaxation, 6 runs (spin-polarised): from 17 s (6 atoms, 120 k-points, 4 steps) to 37 s (12 atoms, 108 k-points, 2 steps) on 16 vCPUs (Intel Xeon), summing to 2.6 min.", "Our DFT code, r²SCAN+U+rVV10 single point with band energies, 3 runs (12 atoms, spin-polarised): from 10 s (36 k-points, bands at 13 k-points) to 46 s (108 k-points, bands at 202 k-points) on 16 vCPUs (Intel Xeon), summing to 79 s.", "Our DFT code, r²SCAN+U+rVV10+SOC single point with band energies, 2 runs (12 atoms, 36 k-points): 40 s (with a search for the band edges over many further k-points) and 44 s (bands at 13 k-points) on 16 vCPUs.", "Together these used 2.8 vCPU-hours."]}}